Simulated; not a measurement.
{"material": "amorphous Lu₀.₇Hf₀.₃O₁.₆₅ on Si", "family": "amorphous insulators on silicon, germanium and other cubic channels", "design": {"channel": "Si", "host": "Lu", "guest": "Hf", "share": 0.3, "nitrogen": 0}, "what": "band alignment of amorphous Lu₀.₇Hf₀.₃O₁.₆₅ and Si(001), as the mean of 10 stacks", "method": "A stack is periodic, with two abrupt interfaces on Si(001), and has no native oxide, interlayer, hydrogen or fixed charge. The insulator has just enough extra anions to take the electrons of the faces' cut bonds. The insulator was melted and quenched between the faces by the learned potential PET-MAD, with every mass set to 25 u, under restraints that keep the channel whole, its back bonds free of anions, the anions apart and the film unpolarised. Then r²SCAN relaxed it for up to about eight steps at one k-point, with the channel's inner planes held, and lined up the two sides by the potentials at their atoms. The insulator's edges are medians over 6 cells of the glass alone, which PET-MAD quenched and r²SCAN relaxed. They are from PBE0 with 1/ε∞ of exact exchange, in one snapshot of PET-MAD's zero-point and 300 K vibrations. The channel's edges are HSE06's at r²SCAN's lattice, with the valence edge raised as spin–orbit coupling raises r²SCAN's. The code is our DFT code, but for the channel's lattice and spin–orbit shift and the glass's ε∞, which are VASP's. The optical permittivity is from r²SCAN in VASP.", "check_against_measurements": {"summary": "This method failed its check, against internal photoemission from one group on 12 channels and photoemission from seven groups on silicon. Between channels, a change in the insulator's conduction edge over the channel's valence edge was 0.68 eV off (root mean square), where 0.5 was allowed and predicting no change gives 0.70. A change of insulator was 0.69 eV off for electrons, against 0.64, and 0.87 for holes, against 0.92. Without silica, both were about twice as far off as predicting no change. Against internal photoemission, the conduction edges of insulators other than silica lay 0.5 eV too low on silicon, on average, and 0.5 eV too high on germanium. Barriers for holes were 0.7 eV too high on average, and Al₂O₃'s and HfO₂'s on silicon 0.9 to 2.3 eV too high. Nine of the alloy channels weren't compared, SiGe among them. The channel's gap, which the barrier for electrons subtracts, is unchecked, as are the density, the permittivity and the bonds.", "properties": {}}, "caveats": ["The potential feels no long-range field, and it sets where the ions near the interface end up, and so the interface's dipole. Melting eight pairs again in r²SCAN moved their mean barriers by up to 0.7 eV, and the standard errors leave that out.", "A stack has a gap if r²SCAN gives it over 0.3 eV at its one k-point. The others are averaged in, and the mean is unsound if they are the majority.", "By our own rule, a cell is partly crystallised if its cations' strongest Bragg peak is over half a perfect crystal's. Glassy ones have 0.15 to 0.4 of it, and some lie between.", "The hybrid's gaps of these glasses can miss those of real films by about 2 eV either way. Silica's is 9.9 eV against a measured 8.9 (Afanas'ev and Stesmans, 2000)."], "against_photoemission": "This very pair wasn't compared. In the check's Lu₂O₃ on Si, the insulator's conduction edge over the channel's valence edge is 0.32 eV below one group's measured value, and the barrier for holes is 0.57 eV above what follows from that group's gap of the insulator. This design may miss by another amount.", "percent_of_stacks_with_a_gap": 100.0, "channel_gap_ev": 1.117, "values": {"electron_barrier_ev": 1.542, "hole_barrier_ev": 3.132, "insulator_gap_ev": 5.792, "density_g_cm3": 9.169, "optical_permittivity": 3.79}, "standard_errors_of_sampling": {"electron_barrier_ev": 0.08, "hole_barrier_ev": 0.085, "insulator_gap_ev": 0.046, "density_g_cm3": 0.069, "optical_permittivity": 0.021}, "standard_deviation_between_stacks_ev": 0.243, "with_the_glass_edges_from": {"r2scan": {"electron_barrier_ev": 0.896, "hole_barrier_ev": 1.998}, "hse06": {"electron_barrier_ev": 1.202, "hole_barrier_ev": 2.831}, "dielectric_dependent_pbe0_at_rest": {"electron_barrier_ev": 1.585, "hole_barrier_ev": 3.33}}, "partly_crystallised_but_counted_with_the_rest": {"stacks": "3 of 10", "cells_of_the_glass": "2 of 6"}, "definitions": "The barrier for holes is the channel's valence edge less the insulator's, and that for electrons is the insulator's conduction edge less the channel's. By our own rule, the glass's valence edge passes over one filled level for every 20 anions, which in oxides usually puts it 0.2 to 0.7 eV under the highest, and with nitrogen can put it further. Its conduction edge passes over up to as many empty levels that are spread over fewer than ten atoms.", "run_times": ["r²SCAN and HSE06 on the channel's crystal in our DFT code (8 atoms): 26 s on 16 vCPUs (Intel Xeon).", "melt, quench and vibrations of the glass with PET-MAD, 6 runs (98 atoms): 1,496 to 2,487 s each on 4 vCPUs (AMD EPYC, Intel Xeon).", "r²SCAN relaxation of the glass in our DFT code, 6 runs (98 atoms): 164 to 827 s each on 16 vCPUs (AMD EPYC, Intel Xeon).", "levels of the glass in our DFT code, once with HSE06 and twice with dielectric-dependent PBE0, 6 runs (98 atoms): 479 to 1,295 s each on 16 vCPUs (AMD EPYC, Intel Xeon).", "melt and quench of the insulator on the channel with PET-MAD, 10 runs (210 atoms): 460 to 1,315 s each on 16 vCPUs (AMD EPYC, Intel Xeon).", "r²SCAN relaxation of the stack in our DFT code, 10 runs (210 atoms): 131 to 316 s each on 16 vCPUs (AMD EPYC, Intel Xeon)."]}